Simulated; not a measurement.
{"formula": "CaMg14Sb", "space_group": "Amm2", "property": "orbital make-up of the electronic states", "method": {"name": "r²SCAN, with Löwdin's projections of the states", "program": "our DFT code", "known_error": "In our tests on 61 crystals, our DFT code and VASP agreed within 0.05 eV on a centre and 1 point on a share nine times in ten, but another choice of orbitals often changes a share by 10 to 60% of itself, and typically moves a centre by 0.1 eV, or by 0.3 for an early metal's d and 0.7 for a metal's p."}, "notes": ["Our DFT code projects the states on free atoms' orbitals, made orthogonal by Löwdin's method, and our own script averages over energy, so counts and shares are approximate.", "A shell's centre is the mean energy of the middle 80% of its filled states, over all its element's atoms, and its marks are the means around their 10% and 90% points. Its count includes its share of the bonds, so a formally empty shell has one too.", "Energies are from the Fermi level, and states are counted down to −17 eV. A shell may have gaps between its marks, so its centre is a mean and needn't be a level. Weight in a distant band can pull a mark far out, and the centre too.", "Densities of states are of both spins, and are converged to about 5%, except beside narrow peaks and in dips. Those at the Fermi level are averaged over about 0.1 eV, so beside a steep edge they take in its tail.", "The empty d shell of Ca is projected on for the shares, and not for the counts.", "The d shell of Ca is wide enough to take in part of the neighbours' states, so its weight at the Fermi level can be too high.", "These states are calculated without spin–orbit coupling, which would split Sb 5p."], "caution": "Some of these results are doubtful; see the notes after them.", "values": {"filled_shells": {"Sb 5s": {"electrons_per_atom": 1.9, "centre_eV": -9.67, "lower_mark_eV": -10.1, "upper_mark_eV": -4.7}, "Sb 5p": {"electrons_per_atom": 4.7, "centre_eV": -3.15, "lower_mark_eV": -5.1, "upper_mark_eV": -1.1}}, "states_at_the_fermi_level_per_eV_per_atom": 0.38, "mean_states_per_eV_per_atom_in_ranges_from_the_fermi_level": {"−1.5 to 0 eV": 0.39, "−0.3 to 0 eV": 0.41, "0 to 0.3 eV": 0.35, "0 to 1.5 eV": 0.45}, "shares_at_the_fermi_level_percent": {"Ca 3d": 11, "Sb 5p": 5, "the rest": 85}, "states_at_the_fermi_level_per_eV_per_atom_of_its_element": {"Ca 3d": 0.65, "Sb 5s": 0.014, "Sb 5p": 0.28}}, "structure": {"cell": {"a": 10.486, "b": 6.32, "c": 11.353}, "sites": [["Ca", "2a", 0, 0, 0], ["Mg", "2b", 0.5, 0, 0.0015], ["Mg", "2b", 0.5, 0, 0.4988], ["Mg", "4c", 0.2448, 0, 0.3377], ["Mg", "4c", 0.2591, 0, 0.8355], ["Mg", "4d", 0, 0.2452, 0.75], ["Mg", "4e", 0.5, 0.2466, 0.252], ["Mg", "8f", 0.2602, 0.2505, 0.09], ["Sb", "2a", 0, 0, 0.5092]], "relaxed_in": "r²SCAN", "starting_structure": "a calculated one from the Alexandria database"}, "ground_state": {"method": "r²SCAN", "program": "our DFT code", "energy_above_hull_meV_per_atom": 109, "magnetic_order": "none"}, "notes_on_the_results": {"notes": ["Within 1.5 eV of the Fermi level the density of states, per eV and atom and averaged over about 0.1 eV, is highest (0.51) at +1.35 eV. Within 1.5 eV of the Fermi level it is lowest (0.34) at −0.60 eV.", "The rest of the states lies in shells that aren't named, such as most elements' outer s, or in no orbital, as between the atoms. At the Fermi level it is so large that the named shells are a poor description. Most metals' empty p shells aren't projected on, so their neighbours' counts and shares take in part of that weight.", "The remaining notes are on the crystal's structure and ground state.", "Learned potentials relaxed some other structures of this formula and put them higher, and DFT didn't calculate them, so one may still be lower."]}, "run_times": {"this_property": ["Our DFT code, r²SCAN single point with density of states, 2 runs (16 atoms, 196 k-points, 1,008-point k-mesh for the density of states): 51 s to 2.0 min each on 16 vCPUs.", "Of these, the runs added for the analysis of the shells (methods run: r²SCAN) used 32 vCPU-minutes.", "Of these, the runs added for the analysis of the Fermi level (methods run: r²SCAN) used 14 vCPU-minutes.", "A calculation may also rest on runs that weren't added for it."]}}